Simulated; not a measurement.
{"material": "amorphous Ge₃₃As₂₃Se₄₄", "family": "selector and phase-change alloys", "design": {"base": "Se", "second": "As", "second_percent": 23, "third": "Ge", "third_percent": 33, "fourth": null, "fourth_percent": 0}, "nominal_atomic_percent": {"As": 23.0, "Ge": 33.0, "Se": 44.0}, "method": "One cell of this glass, which learned potentials quenched from the melt and DFT then relaxed. One cell's values scatter about the glass's. The melts were cooled under a load, which was chosen to bring six trial glasses near their measured densities. So fast a quench leaves more disorder than a real glass has, and the composition may really crystallise or unmix. VASP then calculated the cells in r²SCAN+rVV10 at one k-point, without spin. A cell counts as relaxed if no force is over 0.15 eV/Å. A learned potential proposes how the ions follow a strain or a field, and directions in which it slides are pinned. That can leave one cell's modulus a fifth too high. The moduli are Voigt's averages, an upper bound. Neighbours are counted within 0.4 Å of the sum of their covalent radii but not across four-membered rings, and their means are over the atoms. The mean bond length averages each kind of bond's median. The formation energy is from the elements' crystals and molecules, whose runs had their own cutoff and k-meshes, with no correction. The electrons' responses are plain r²SCAN's. The spectrum is of independent electrons on a finer mesh, with the empty bands raised by HSE06's shift. Tauc's line is fitted where α is 100,000 to 400,000 per cm. The index is at 1550 nm, from that spectrum alone. The index leaves out the defects' absorption, below the Tauc gap or under 0.25 eV in r²SCAN. A nearly gapless cell's index can be a fifth from the others'.", "check_against_measurements": {"summary": "Against measurements on chalcogenide films and glasses, this method's mean error, and its root-mean-square error in a change, were: density 3% low and 4% (32 cases, and 1 with no value); Young's modulus 14% low and 20% (32 cases); index 7% high and 11% (18 cases); dielectric constant κ 4% high and 24% (8 cases, and 2 with no value); Tauc gap 22% low and 29% (27 cases). Over amorphous materials of all sorts, they were 1% high and 2% for 50 bond lengths, and 1% high and 13% for 53 coordination numbers. Between like materials the Tauc gap did no better than predicting no change. There were too few cases to judge dielectric constant κ. No formation energy or thermal conductivity was compared.", "properties": {"density": {"bar": "met", "least_change_taken_as_resolved": "10%"}, "Young's modulus": {"bar": "missed, with an error in a change of 20%, against a bar of 13% and 44% for predicting no change", "least_change_taken_as_resolved": "22%"}, "refractive index": {"bar": "missed, with an error in a change of 11%, against a bar of 3.5% and 22% for predicting no change", "least_change_taken_as_resolved": "13%"}, "mean bond length": {"bar": "missed, with an error in a change of 2.7% among films, against a bar of 2% and 22% for predicting no change", "least_change_taken_as_resolved": "4%"}, "mean coordination number": {"bar": "missed, with an error in a change of 13% (15% among films), against a bar of 10% and 69% for predicting no change", "least_change_taken_as_resolved": "17%"}}, "failed": {"Tauc gap, between like materials": "an error in a change of 29%, against a bar of 9% and 24% for predicting no change"}}, "atoms_in_the_cell": {"As": 22, "Ge": 32, "Se": 43}, "density_g_per_cm3": 4.697, "youngs_modulus_gpa": 29.206, "mean_coordination": 2.845, "mean_bond_length_angstrom": 2.441, "formation_energy_ev_per_atom": -0.091, "bulk_modulus_gpa": 19.632, "shear_modulus_gpa": 11.663, "failures": [], "structure_from_the_learned_potential": {"cubic_cell_side_angstrom": 13.718, "positions_angstrom": {"As": [[0.741, 8.225, 9.315], [9.582, 3.564, 6.414], [11.661, 2.392, 6.8], [11.6, 9.017, 4.948], [9.177, 8.584, 11.649], [5.555, 5.727, 9.888], [6.565, 3.044, 4.161], [11.604, 8.795, 11.863], [12.106, 8.136, 0.513], [5.103, 3.31, 6.235], [0.205, 9.207, 6.05], [8.487, 3.948, 8.582], [11.48, 11.198, 12.531], [12.639, 10.546, 0.91], [2.587, 13.648, 4.464], [9.484, 2.392, 1.549], [1.087, 10.337, 13.463], [3.129, 1.573, 2.722], [0.81, 12.344, 3.397], [8.309, 1.729, 5.297], [2.695, 7.905, 7.8], [1.804, 6.852, 11.114]], "Ge": [[8.93, 1.903, 12.879], [10.512, 0.143, 5.047], [8.294, 11.679, 3.94], [7.001, 4.71, 13.693], [1.133, 11.714, 7.189], [1.101, 10.685, 9.528], [9.842, 5.738, 5.016], [3.791, 13.351, 8.818], [2.03, 12.049, 1.286], [3.197, 5.931, 9.24], [12.538, 3.404, 8.879], [7.743, 12.179, 12.344], [0.282, 1.578, 9.636], [7.811, 5.096, 3.604], [6.325, 4.794, 7.728], [4.4, 12.108, 3.873], [7.066, 7.485, 8.934], [3.46, 2.988, 11.13], [3.897, 12.207, 11.915], [11.96, 2.54, 1.211], [6.523, 1.471, 7.036], [9.055, 10.243, 9.825], [11.138, 1.475, 11.634], [1.191, 3.145, 3.102], [8.044, 9.082, 0.997], [1.567, 10.181, 4.25], [4.368, 4.576, 2.521], [11.091, 10.84, 6.559], [0.701, 5.449, 1.962], [4.086, 8.824, 2.443], [13.009, 4.287, 5.951], [4.136, 7.503, 0.161]], "Se": [[3.54, 8.38, 11.689], [5.934, 10.738, 12.201], [12.367, 0.677, 13.495], [6.514, 13.292, 3.787], [7.07, 9.825, 8.606], [1.481, 7.189, 5.859], [5.371, 13.102, 7.057], [0.423, 11.787, 11.57], [4.331, 11.274, 1.59], [8.174, 3.898, 11.838], [12.86, 4.529, 0.296], [2.94, 5.386, 0.506], [2.429, 0.592, 0.625], [6.35, 6.838, 13.011], [3.569, 11.062, 9.574], [12.629, 12.633, 6.463], [11.191, 9.961, 8.766], [1.701, 0.507, 7.939], [10.172, 12.685, 2.928], [12.019, 5.402, 4.068], [9.155, 6.869, 9.963], [5.587, 3.139, 0.868], [8.984, 12.034, 6.301], [1.303, 1.947, 11.681], [10.116, 8.023, 1.834], [6.028, 6.502, 3.051], [8.858, 12.559, 10.291], [9.305, 11.204, 0.168], [13.084, 5.531, 8.018], [7.722, 1.76, 9.061], [3.834, 10.179, 5.183], [1.595, 8.706, 2.385], [4.788, 0.626, 10.696], [7.496, 9.571, 3.508], [2.873, 3.625, 8.762], [10.17, 7.685, 6.36], [1.505, 3.626, 5.448], [11.997, 0.171, 9.827], [9.052, 4.777, 1.487], [12.902, 1.736, 3.218], [6.955, 6.791, 6.633], [7.038, 0.489, 13.289], [11.432, 3.772, 10.93]]}}, "structure_relaxed_by_dft": {"cubic_cell_side_angstrom": 13.759, "positions_angstrom": {"As": [[0.926, 8.473, 9.232], [9.576, 3.829, 6.113], [11.618, 2.598, 6.767], [11.904, 9.311, 4.893], [9.321, 8.53, 11.675], [5.669, 5.816, 9.948], [6.396, 3.272, 4.181], [11.775, 8.616, 11.94], [12.289, 8.035, 0.582], [5.089, 3.332, 6.319], [0.426, 9.251, 6.077], [8.614, 3.991, 8.39], [11.663, 11.046, 12.513], [12.749, 10.475, 0.93], [2.603, 13.528, 4.545], [9.107, 2.262, 1.605], [1.206, 10.327, 13.548], [2.917, 1.524, 2.814], [0.918, 12.163, 3.45], [8.307, 1.953, 5.114], [2.91, 8.035, 7.801], [1.869, 7.14, 11.129]], "Ge": [[8.832, 1.814, 12.891], [10.529, 0.227, 5.099], [8.372, 11.673, 4.004], [6.811, 4.501, 13.726], [1.194, 11.981, 7.2], [1.237, 10.895, 9.562], [10.135, 6.241, 4.056], [3.941, 13.53, 8.909], [2.105, 12.08, 1.303], [3.3, 6.12, 9.357], [12.412, 3.481, 8.95], [7.887, 12.048, 12.417], [0.217, 1.693, 9.706], [7.238, 5.624, 3.668], [6.375, 4.833, 7.753], [4.493, 12.115, 3.81], [7.198, 7.511, 8.926], [3.447, 3.124, 11.267], [4.127, 12.169, 11.957], [11.578, 2.375, 1.459], [6.656, 1.525, 6.945], [9.252, 10.239, 9.859], [11.125, 1.472, 11.778], [0.901, 2.925, 3.312], [8.145, 9.092, 1.033], [1.827, 10.006, 4.208], [3.545, 4.299, 1.853], [11.251, 10.966, 6.623], [0.381, 5.177, 2.181], [4.444, 8.49, 2.325], [13.143, 4.436, 6.106], [4.185, 7.395, 0.028]], "Se": [[3.663, 8.612, 11.737], [6.117, 10.57, 12.201], [12.302, 0.677, 13.683], [6.593, 13.29, 3.857], [7.235, 9.853, 8.672], [1.564, 7.142, 5.992], [5.434, 13.22, 7.077], [0.541, 11.856, 11.699], [4.424, 11.52, 1.495], [7.866, 3.682, 11.791], [12.348, 4.467, 0.689], [2.765, 5.495, 13.569], [2.12, 0.639, 0.7], [6.507, 6.767, 13.254], [3.713, 11.206, 9.536], [12.672, 12.872, 6.672], [11.362, 9.933, 8.776], [1.796, 0.635, 8.049], [10.278, 12.683, 3.035], [12.706, 5.884, 4.225], [9.271, 6.821, 9.963], [5.286, 2.933, 0.737], [9.057, 11.987, 6.375], [1.285, 2.006, 11.751], [10.297, 8.063, 1.954], [4.755, 6.044, 3.232], [8.968, 12.556, 10.377], [9.505, 11.174, 0.196], [13.191, 5.598, 8.215], [7.989, 1.763, 8.888], [4.067, 10.163, 5.142], [1.936, 8.47, 2.393], [4.936, 0.664, 10.818], [7.478, 9.595, 3.464], [2.779, 3.843, 8.917], [10.36, 7.838, 5.937], [1.497, 3.488, 5.582], [12.019, 0.184, 9.981], [8.687, 4.67, 1.512], [12.523, 1.641, 3.509], [7.016, 6.834, 6.613], [7.084, 0.243, 13.403], [11.399, 3.778, 11.076]]}}, "run_times": ["melt and quench on a learned NEP in LAMMPS, and an anneal on PET-MAD-S 1.6, 6 runs (97 to 103 atoms): 1,132 to 1,187 s each on 4 vCPUs (AMD EPYC).", "r²SCAN+rVV10 relaxation in VASP, 6 runs (97 to 103 atoms): 384 to 1,350 s each on 16 vCPUs (AMD EPYC).", "r²SCAN response to a field in VASP, 4 runs (97 to 103 atoms): 1,810 to 2,389 s each on 16 vCPUs (AMD EPYC).", "r²SCAN+rVV10 force constants in VASP, 4 runs (97 to 103 atoms): 496 to 1,154 s each on 16 vCPUs (AMD EPYC, Intel Xeon).", "r²SCAN+rVV10 elastic constants in VASP, 6 runs (97 to 103 atoms): 771 to 1,140 s each on 16 vCPUs (AMD EPYC, Intel Xeon).", "HSE06 levels in VASP, 4 runs (97 to 103 atoms): 113 to 344 s each on 16 vCPUs (AMD EPYC, Intel Xeon).", "r²SCAN optical spectrum in VASP, 4 runs (97 to 103 atoms): 422 to 561 s each on 16 vCPUs (AMD EPYC, Intel Xeon)."]}